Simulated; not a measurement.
{"reaction": "WCp2H2 → WCp2H + H", "what": "Loss of H from bis(cyclopentadienyl)dihydridotungsten as a radical, in the gas", "ligands": {"Cp": "cyclopentadienyl"}, "about": "Each species is calculated as one uncharged molecule in vacuum, in its lowest form found, whatever its form in a real solid, liquid or vapour. Molecules are chosen to fill series, and some have never been made.", "series": ["Loss of H from MCp2H2 as a radical, in the gas"], "method": {"program": "The DFT code, in Gaussian basis sets, with all electrons and scalar relativity (X2C).", "structures": "Shapes, conformers and spins were searched with the learned potential OrbMol-v2. The lowest few of each spin were then relaxed in PBE0-D3(BJ), which also gave the harmonic vibrations. That used x2c-TZVPPall on C and H, and the energies' basis on other atoms.", "energies": "Single points on those structures, each with a search for lower electronic states, in x2c-TZVPPall (quadruple zeta from K on) with added diffuse functions, and with no counterpoise correction. Open shells are unrestricted, and so is a singlet where that lowers it. Each species has the spin that is lowest in ωB97M-V, which is the main method. ωB97M(2) is a double hybrid. Its second-order term can fail badly for a partly filled d shell, above all in the first row.", "CCSD(T)": "On restricted Hartree–Fock orbitals, in x2c-TZVPPall, plus MP2's change on going to x2c-QZVPPall with added diffuse functions. Hf to Hg instead have cc-pwCVTZ-PP and cc-pwCVQZ-PP, with core potentials. The valence is correlated, with any shells just under it, and the rest is frozen. It isn't extrapolated to a complete basis.", "thermal_terms": "An ideal gas at 1 bar, of rigid rotors with PBE0-D3(BJ)'s unscaled harmonic vibrations. The entropy of modes under about 100 cm⁻¹ is damped by Grimme's formula. Only one conformer counts, so entropies and free energies of floppy molecules are rough. All the methods share these terms, and the spin–orbit shift.", "charges_and_bond_orders": "Intrinsic charges and spin populations come from the DFT code's own form of intrinsic atomic orbitals, and bond orders are Wiberg–Mayer indices in similar orbitals.", "spin_orbit_coupling": "Its shift is that of self-consistent two-component PBE0, in a triple-zeta basis with spin–orbit core potentials on heavy atoms. A light degenerate radical has its first-order lowering instead, and a free F, Cl or Br atom has its hydride's shift plus that lowering (an atom's from the DFT code's built-in PBE atom)."}, "check_against_measurements": "This reaction counts as unchecked, as the check had too few cases like it. On 30 measured transition metals' bond enthalpies (nearly all to F, Cl or methyl, and none of them to Zr or Hf), ωB97M-V is off by a mean of 18 kJ/mol (4.8%), and passes the marks that were set beforehand.", "check_of_the_search": "Of 139 random reactions that were searched again, with 2.5 times the effort and other random starts, 0 of 263 species and 2 of 32 saddles came out over 4 kJ/mol lower. The largest fall in a barrier was 41 kJ/mol (13%). The reaction enthalpies moved by a mean of 0.1 kJ/mol (0.04%). That leaves out 1 whose repeat hadn't ended.", "products_less_reactants": {"enthalpy_at_298_K_kJ_per_mol": {"ωB97M-V": 304.9, "PBE0-D3(BJ)": 299.1, "r²SCAN-D4": 303.9, "ωB97M(2)": 318.4, "CCSD(T)": 312.8}, "agreement": "The 5 values agree on its sign. They span 19 kJ/mol, or 6% of ωB97M-V's.", "its_parts_kJ_per_mol": {"ωB97M-V electronic energy": 324.9, "spin–orbit shift": -1.2, "PBE0-D3(BJ) zero-point energy": -25.5, "heating to 298 K": 6.7}, "PBE0-D3(BJ)_entropy_at_298_K_J_per_mol_K": 126, "ωB97M-V_Gibbs_energy_at_1_bar_kJ_per_mol": {"298 K": 267, "500 K": 242, "700 K": 216}, "D3(BJ)_dispersion's_part_of_PBE0's_value_kJ_per_mol": 5.0}, "the_broken_bond_in_PBE0-D3(BJ)": {"ligand": "H", "distances_Å": {"W–H": 1.693}, "bond_order": 0.76, "relaxed_force_constant_N_per_m": 229, "ligand's_intrinsic_charge_e": -0.13, "ligand's_Bader_charge_e": -0.31, "electronic_energy_to_part_the_unrelaxed_fragments_kJ_per_mol": 328, "their_relaxation_afterwards_kJ_per_mol": {"the rest": -9, "the ligand": 0}}, "ceilings_on_the_rate": {"method": "A rough ceiling, as no path was searched: the equilibrium constant, times the rate at which the two products would rejoin if every collision of hard spheres 5 Å across did so, and at most kT/h. A barrier to rejoining, a change of spin or the need to line up makes the real rate lower, perhaps by powers of ten. It's the forward rate alone, in the high-pressure limit, so a small molecule at a reactor's pressure can be far slower, and a surface far faster. The rates aren't checked against measurements, and an error of 10 kJ/mol changes one 8-fold at 300 °C. The methods share their entropies, whose error can be tenfold too, and isn't in the spread.", "200 °C": {"log10_of_the_rate_per_s": {"ωB97M-V": -16.5, "PBE0-D3(BJ)": -15.9, "r²SCAN-D4": -16.4, "ωB97M(2)": -18.0, "CCSD(T)": -17.4}, "spread_across_methods_in_powers_of_ten": 2.1, "in_ωB97M-V": {"set_by": "the products' parting", "ΔH_kJ_per_mol": 308, "log10_of_the_prefactor_of_exp(−ΔH/RT)_per_s": 17.4}}, "300 °C": {"log10_of_the_rate_per_s": {"ωB97M-V": -10.7, "PBE0-D3(BJ)": -10.1, "r²SCAN-D4": -10.6, "ωB97M(2)": -11.9, "CCSD(T)": -11.4}, "spread_across_methods_in_powers_of_ten": 1.8, "in_ωB97M-V": {"set_by": "the products' parting", "ΔH_kJ_per_mol": 309, "log10_of_the_prefactor_of_exp(−ΔH/RT)_per_s": 17.5}}, "400 °C": {"log10_of_the_rate_per_s": {"ωB97M-V": -6.5, "PBE0-D3(BJ)": -6.1, "r²SCAN-D4": -6.4, "ωB97M(2)": -7.6, "CCSD(T)": -7.1}, "spread_across_methods_in_powers_of_ten": 1.5, "in_ωB97M-V": {"set_by": "the products' parting", "ΔH_kJ_per_mol": 309, "log10_of_the_prefactor_of_exp(−ΔH/RT)_per_s": 17.5}}}, "species": [{"species": "WCp2H2", "name": "bis(cyclopentadienyl)dihydridotungsten", "formula": "C10H12W", "spin": "singlet", "spins_tried": ["singlet", "triplet"], "starts_relaxed": {"by the learned potential": 38, "by DFT, until clearly higher": 2}, "in_PBE0-D3(BJ)": {"bonds_to_the_centre": [{"ligand": "Cp", "count": 2, "binds": "by 5 of its 5 possible donor atoms", "distances_Å": {"W–C": [2.216, 2.259, 2.26, 2.33, 2.33]}, "sum_of_those_bonds'_orders": 1.82, "ligand's_intrinsic_charge_e": -0.22}, {"ligand": "H", "count": 2, "distances_Å": {"W–H": 1.693}, "bond_order": 0.76, "relaxed_force_constant_N_per_m": 229, "ligand's_intrinsic_charge_e": -0.13}], "angles_degrees": {"Cp–W–Cp": [152], "Cp–W–H": [101], "H–W–H": [78]}, "centre's_charge_e": {"intrinsic": 0.7, "Bader": 1.53}, "dipole_moment_D": 1.36, "highest_filled_level_eV": -4.78, "orbital_gap_eV": 4.49, "zero_point_energy_kJ_per_mol": 487.9, "entropy_at_298_K_J_per_mol_K": 390, "strongest_harmonic_infrared_bands_[cm⁻¹,km/mol]": [[779, 34], [828, 71], [1015, 25], [1989, 41], [2004, 69]], "atoms_Å": "W 0.000 0.000 0.000; C -0.547 2.259 -0.166; C -1.721 1.460 -0.118; C -1.719 0.795 1.151; C -0.530 1.168 1.860; C 0.173 2.083 1.030; H -0.239 2.870 -0.998; H -2.497 1.430 -0.864; H -2.502 0.159 1.529; H -0.255 0.880 2.860; H 1.122 2.536 1.263; C 0.582 -1.743 -1.433; C -0.809 -1.774 -1.143; C -0.933 -1.992 0.268; C 0.380 -2.064 0.837; C 1.301 -1.918 -0.235; H 1.015 -1.574 -2.404; H -1.607 -1.724 -1.863; H -1.858 -2.127 0.804; H 0.632 -2.269 1.864; H 2.374 -1.905 -0.142; H 0.541 0.621 -1.479; H 1.623 0.355 0.325"}}, {"species": "WCp2H", "name": "bis(cyclopentadienyl)hydridotungsten", "formula": "C10H11W", "spin": "doublet", "⟨S²⟩_in_ωB97M-V": 0.754, "spins_tried": ["doublet", "quartet"], "starts_relaxed": {"by the learned potential": 38, "by DFT, until clearly higher": 2}, "in_PBE0-D3(BJ)": {"bonds_to_the_centre": [{"ligand": "Cp", "count": 2, "binds": "by 5 of its 5 possible donor atoms", "distances_Å": {"W–C": [2.215, 2.215, 2.304, 2.305, 2.348]}, "sum_of_those_bonds'_orders": 1.82, "ligand's_intrinsic_charge_e": -0.31}, {"ligand": "H", "count": 1, "distances_Å": {"W–H": 1.698}, "bond_order": 0.79, "relaxed_force_constant_N_per_m": 225, "ligand's_intrinsic_charge_e": -0.15}], "angles_degrees": {"Cp–W–Cp": [160], "Cp–W–H": [100]}, "centre's_charge_e": {"intrinsic": 0.77, "Bader": 1.42}, "centre's_intrinsic_spin_population": 0.99, "dipole_moment_D": 0.93, "highest_filled_level_eV": -4.59, "orbital_gap_eV": 2.96, "zero_point_energy_kJ_per_mol": 462.3, "entropy_at_298_K_J_per_mol_K": 401, "strongest_harmonic_infrared_bands_[cm⁻¹,km/mol]": [[243, 30], [818, 49], [1011, 70], [1132, 35], [1980, 64]], "atoms_Å": "W 0.000 0.000 0.000; C 2.286 0.282 0.457; C 1.820 -0.886 1.101; C 0.786 -0.501 2.010; C 0.629 0.927 1.911; C 1.571 1.399 0.943; H 3.041 0.312 -0.311; H 2.183 -1.887 0.933; H 0.275 -1.151 2.701; H -0.019 1.540 2.515; H 1.712 2.422 0.636; C -1.996 -0.926 0.256; C -1.527 -1.400 -1.009; C -1.397 -0.284 -1.866; C -1.777 0.885 -1.170; C -2.152 0.501 0.156; H -2.262 -1.538 1.103; H -1.311 -2.423 -1.268; H -1.029 -0.314 -2.878; H -1.782 1.885 -1.571; H -2.557 1.152 0.914; H 0.906 -0.001 -1.436"}}, {"species": "H", "name": "hydrogen atom", "formula": "H", "smiles": "[H]", "spin": "doublet", "⟨S²⟩_in_ωB97M-V": 0.75}], "run_times": ["search over shapes, conformers and spins, with the learned potential OrbMol-v2, 2 runs (22 to 23 atoms): 224 to 255 s each on 4 vCPUs (AMD EPYC).", "PBE0-D3(BJ) relaxations and vibrations, in the DFT code, 2 runs (22 to 23 atoms): 264 to 683 s each on 16 vCPUs (AMD EPYC).", "single points in four functionals, with PBE0's charges and bond orders, in the DFT code, 2 runs (22 to 23 atoms): 144 to 362 s each on 16 vCPUs (AMD EPYC).", "PBE0-D3(BJ) relaxations and vibrations, in the DFT code (1 atoms): 4 s on 4 vCPUs (Intel Xeon).", "single points in four functionals, with PBE0's charges and bond orders, in the DFT code (1 atoms): 7 s on 4 vCPUs (Intel Xeon).", "PBE0 single points without and with spin–orbit coupling, in the DFT code, 2 runs (22 to 23 atoms): 25 to 228 s each on 8 vCPUs (AMD EPYC).", "CCSD(T) in a triple-zeta basis, and MP2 in a quadruple-zeta one, in the DFT code, 2 runs (22 to 23 atoms): 39 to 125 s each on one H200.", "PBE0 single points without and with spin–orbit coupling, in the DFT code (1 atoms): 3 s on 4 vCPUs (AMD EPYC).", "CCSD(T) in a triple-zeta basis, and MP2 in a quadruple-zeta one, in the DFT code (1 atoms): 2 s on 4 vCPUs (AMD EPYC).", "PBE0-D3(BJ) single points of the two unrelaxed fragments, in the DFT code (22 atoms): 39 s on 8 vCPUs (AMD EPYC)."]}